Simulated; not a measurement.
{"formula": "Pd2HfAl", "space_group": "Fm-3m", "property": "relaxed structure and ground state", "method": {"name": "RPBE", "program": "dft", "in_general": "The crystal is relaxed with density functional theory in a plane-wave PAW code, using RPBE, a GGA functional, with spin. DFT starts from a learned potential's guess (PET-MAD or PET-OMat) where that lies near the starting structure, and from the starting structure too where the guess goes far. A few collinear magnetic orders are tried wherever a moment survives, and the relaxation keeps the starting symmetry unless such an order lowers it. All this is at 0 K, for perfectly ordered crystals, without zero-point energy, spin–orbit coupling, a Hubbard U or long-range dispersion forces."}, "structure": {"cell": {"a": 6.479}, "sites": [["Pd", "8c", 0.25, 0.25, 0.25], ["Hf", "4a", 0, 0, 0], ["Al", "4b", 0.5, 0.5, 0.5]], "relaxed_in": "RPBE", "starting_structure": "a calculated one from the Materials Project", "before_relaxation": {"space_group": "Fm-3m", "cell": {"a": 6.379}, "sites": [["Pd", "8c", 0.25, 0.25, 0.25], ["Hf", "4a", 0, 0, 0], ["Al", "4b", 0.5, 0.5, 0.5]]}}, "values": {"volume_Å3_per_atom": 17.0, "density_g_per_cm3": 10.22, "formation_energy_eV_per_atom": -0.792, "band_gap_eV": 0.0, "magnetic_order": "none"}, "notes_on_the_results": {"notes": ["Relaxed Pd₂HfAl: space group Fm-3m, 4 atoms in the primitive cell, 17.00 Å³ per atom, 10.22 g/cm³", "Neighbours: Pd has 4 Hf at 2.81 Å, 4 Al at 2.81 Å and 6 Pd at 3.24 Å. Hf has 8 Pd at 2.81 Å and 6 Al at 3.24 Å. Al has 8 Pd at 2.81 Å and 6 Hf at 3.24 Å.", "Formation energy: −0.792 eV per atom, from fcc Pd (space group Fm-3m, ferromagnetic in RPBE, unlike the real metal), hcp Hf (space group P6_3/mmc) and fcc Al (space group Fm-3m).", "Magnetism: no moments. No lower state came from starting with parallel or opposed spins.", "Band gap (RPBE): none, so it is a metal. The density of states at the Fermi level, averaged over about 0.1 eV, is 0.60 per eV per atom."]}, "run_times": {"this_calculation": ["RPBE single point, 7 runs: from 4 s (4 atoms, 5×5×5 k-mesh, spin-polarised) to 9 s (8 atoms, 256 k-points, spin-polarised, light settings) on 4 vCPUs (Intel Xeon), summing to 40 s.", "RPBE relaxation, 2 runs (4 atoms): 6 s (8×8×8 k-mesh, 5 steps) and 10 s (15×15×15 k-mesh, 4 steps) on 4 vCPUs (Intel Xeon).", "RPBE single point with band energies (4 atoms, 9×9×9 k-mesh, bands at 108 k-points): 5 s on 4 vCPUs (Intel Xeon).", "Together these used 4.1 vCPU-minutes."]}}